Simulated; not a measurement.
{"formula": "BaZr(PO4)2", "space_group": "C2/m", "property": "phonon spectrum", "method": {"name": "harmonic phonons by finite displacements in r²SCAN", "program": "Our DFT code for the forces and phonopy 4.13 for the interpolation, with our own scripts for the force constants and sums", "known_error": "In our tests of r²SCAN, 11 of 136 crystals with a measured structure had an imaginary mode, and in 7 crystals whose lowest mode was at 20i to 73i cm⁻¹, VASP's lay within 9 cm⁻¹ of it."}, "notes": ["The force constants are from frozen waves at 10 distinct wavevectors, on a superlattice that is at least 10 Å across.", "The LO–TO splitting is from Born charges and ε∞ found by perturbation theory in our DFT code with r²SCAN.", "The zone's boundary is listed only where a wave doubles the cell.", "The dispersion's lines are in the reciprocal axes of the conventional cell, and run from Γ up to the wave that doubles the primitive cell. A point with * is interpolated, which is least sure for the lowest branches, and can make a real mode imaginary. At ζ = 0 the longitudinal modes have their shift for that direction.", "A negative frequency is an imaginary one.", "Wavevectors q are in the reciprocal axes of the conventional cell.", "The remaining notes are on the crystal's structure and ground state.", "The gap in r²SCAN is typically 20 to 30% too narrow, by our tests."], "caution": "Some of these results are doubtful; see the notes after them.", "values": {"has_imaginary_modes": true, "most_imaginary_frequency_cm-1": -36, "most_imaginary_at": "q = (1, 0, 1/2)", "highest_frequency_cm-1": 1192, "optical_frequencies_at_gamma_cm-1": [43, 60, 94, 96, 116, 134, 162, 169, 187, 206, 235, 245, 255, 334, 359, 391, 410, 416, 448, 523, 542, 576, 579, 624, 638, 948, 962, 966, 988, 1022, 1042, 1103, 1191], "frequencies_at_zone_boundary_cm-1": {"q = (1, 0, 1/2)": [-36, 62, 76, 92, 112, 113, 120, 136, 138, 174, 193, 202, 233, 245, 256, 259, 285, 327, 388, 416, 432, 446, 530, 552, 572, 584, 626, 659, 953, 970, 998, 1011, 1015, 1114, 1131, 1158], "q = (0, 0, 1/2)": [-17, 47, 48, 61, 84, 88, 98, 115, 147, 166, 166, 195, 201, 214, 253, 263, 330, 394, 408, 416, 418, 446, 529, 542, 575, 580, 636, 646, 949, 963, 966, 987, 1032, 1042, 1191, 1191], "q = (1/2, 1/2, 0)": [-16, 50, 67, 84, 103, 116, 135, 146, 172, 182, 193, 208, 226, 235, 267, 272, 282, 342, 386, 386, 430, 464, 522, 549, 591, 593, 628, 635, 959, 976, 982, 1017, 1021, 1116, 1123, 1168], "q = (1, 0, 0)": [23, 51, 71, 86, 90, 92, 132, 146, 165, 174, 180, 200, 228, 246, 259, 260, 291, 324, 405, 407, 418, 445, 530, 551, 572, 585, 640, 650, 952, 971, 999, 1011, 1011, 1116, 1130, 1166], "q = (1/2, 1/2, 1/2)": [48, 51, 74, 89, 105, 124, 128, 154, 158, 186, 194, 199, 225, 236, 263, 270, 282, 340, 386, 387, 439, 458, 521, 548, 581, 602, 632, 632, 959, 975, 990, 1016, 1017, 1103, 1125, 1170]}, "dispersion_cm-1": {"(ζ, 0, 0)": {"ζ = 0": [0, 0, 0, 43, 69, 94, 96, 117, 134, 163, 169, 187, 206, 235, 255, 319, 334, 374, 404, 410, 416, 448, 540, 542, 576, 579, 624, 638, 948, 966, 988, 1001, 1042, 1100, 1142, 1191], "ζ = 1/2": [26, 47, 66, 69, 91, 96, 115, 124, 140, 173, 179, 198, 224, 225, 259, 285, 313, 344, 395, 417, 422, 447, 532, 550, 573, 582, 629, 649, 950, 969, 991, 1008, 1025, 1109, 1136, 1178], "ζ = 1": [23, 51, 71, 86, 90, 92, 132, 146, 165, 174, 180, 200, 228, 246, 259, 260, 291, 324, 405, 407, 418, 445, 530, 551, 572, 585, 640, 650, 952, 971, 999, 1011, 1011, 1116, 1130, 1166]}, "(0, ζ, 0)": {"ζ = 0": [0, 0, 0, 60, 68, 94, 98, 116, 134, 162, 169, 188, 206, 235, 245, 334, 337, 359, 391, 410, 445, 448, 523, 542, 576, 582, 624, 638, 962, 966, 988, 1022, 1042, 1103, 1106, 1191], "ζ = 1/2": [8, 60, 77, 82, 106, 124, 140, 151, 171, 181, 181, 211, 213, 234, 267, 275, 305, 323, 381, 394, 427, 465, 520, 550, 590, 596, 628, 636, 961, 975, 985, 1012, 1027, 1114, 1121, 1169], "ζ = 2/3*": [-22, 50, 80, 83, 118, 124, 143, 158, 162, 179, 192, 203, 218, 243, 261, 264, 299, 320, 385, 395, 422, 460, 524, 546, 587, 597, 631, 643, 956, 976, 989, 1010, 1023, 1119, 1122, 1163], "ζ = 1": [23, 51, 71, 86, 90, 92, 132, 146, 165, 174, 180, 200, 228, 246, 259, 260, 291, 324, 405, 407, 418, 445, 530, 551, 572, 585, 640, 650, 952, 971, 999, 1011, 1011, 1116, 1130, 1166]}, "(0, 0, ζ)": {"ζ = 0": [0, 0, 0, 43, 60, 94, 96, 133, 134, 169, 181, 187, 206, 235, 248, 255, 334, 391, 410, 415, 416, 448, 529, 542, 576, 579, 638, 645, 948, 962, 966, 988, 1032, 1042, 1191, 1191], "ζ = 1/4*": [20, 27, 43, 54, 57, 91, 97, 129, 138, 167, 175, 192, 200, 226, 250, 260, 332, 392, 409, 415, 417, 447, 529, 542, 575, 580, 637, 646, 949, 963, 966, 987, 1032, 1042, 1191, 1192], "ζ = 1/2": [-17, 47, 48, 61, 84, 88, 98, 115, 147, 166, 166, 195, 201, 214, 253, 263, 330, 394, 408, 416, 418, 446, 529, 542, 575, 580, 636, 646, 949, 963, 966, 987, 1032, 1042, 1191, 1191]}}, "density_of_states": {"bin_width_cm-1": 100, "percent_of_modes": [13, 19, 14, 8, 7, 11, 6, 0, 0, 9, 7, 7], "percent_imaginary": 0.4}, "mean_frequency_cm-1": null, "zero_point_energy_meV_per_atom": null, "vibrational_entropy_J_per_K_mol_atoms": null, "isochoric_heat_capacity_J_per_K_mol_atoms": null}, "structure": {"cell": {"a": 8.564, "b": 5.334, "c": 7.911, "beta": 93.41}, "sites": [["Ba", "2a", 0, 0, 0], ["Zr", "2c", 0, 0, 0.5], ["P", "4i", 0.3638, 0, 0.7209], ["O", "4i", 0.2287, 0, 0.5846], ["O", "4i", 0.3125, 0, 0.9003], ["O", "8j", 0.0351, 0.2645, 0.3093]], "relaxed_in": "r²SCAN", "starting_structure": "a calculated one from the Materials Project"}, "ground_state": {"method": "r²SCAN", "program": "our DFT code", "energy_above_hull_meV_per_atom": 0, "magnetic_order": "none"}, "repeats": [{"of": "harmonic phonons", "report": ["Where the record gives no value, any figure that this repeat has for it isn't a value either.", "VASP repeated the harmonic phonons with r²SCAN, on our DFT code's structure, at 9 of its 10 wavevectors, Γ among them. The other wavevectors have our DFT code's force constants, corrected by the difference between the codes. The Born charges and ε∞ are our DFT code's.", "Stability of the harmonic phonons in r²SCAN: there are imaginary modes at 3 of the 10 wavevectors that were calculated. The lowest mode is 33i cm⁻¹ at q = (1, 0, 1/2). It has 71% of its kinetic energy on Ba and 28% on O, and moves the atoms mostly along b. Ba moves furthest. So the crystal would distort at 0 K, unless zero-point motion prevents it. Heat can make such a structure stable, which harmonic phonons can't show. Here q is in the reciprocal axes of the conventional cell.", "At Γ the optical modes are at 45, 60, 98, 99, 116, 134, 163, 169, 189, 206, 236, 245, 255, 334, 359, 392, 410, 417, 449, 524, 544, 577, 581, 626, 640, 946, 960, 964, 986, 1019, 1039, 1100 and 1188 cm⁻¹. That is without the field of a longitudinal wave, with which the highest is 1189 cm⁻¹. No mode elsewhere is higher.", "On the zone's boundary, where a wave doubles the cell, the lowest mode at each point is 33i cm⁻¹ at q = (1, 0, 1/2), 8i cm⁻¹ at q = (0, 0, 1/2), 17 cm⁻¹ at q = (1/2, 1/2, 0), 26 cm⁻¹ at q = (1, 0, 0) and 50 cm⁻¹ at q = (1/2, 1/2, 1/2).", "The following don't count as values, since they need every mode to be real. With every imaginary mode, which is 0.2% of all, taken as a real one of the same size, the sums over the zone give a mean frequency of 461 cm⁻¹, a zero-point energy of 85.8 meV per atom, and at 298 K an entropy of 20.0 and a heat capacity of 16.8 J/(K·mol of atoms). The lowest gap in the spectrum runs from 465 to 519 cm⁻¹.", "For this check both codes moved the atoms by about 0.025 Å, and not the first run's 0.003, so our test by energy that the electrons kept their state is looser. VASP's energy at rest isn't tested, since the codes' energies can't be compared.", "VASP repeated the forces on our DFT code's structure, and only at some wavevectors, by which our DFT code's were corrected at the rest. VASP finds a mode of 33i cm⁻¹ at q = (1, 0, 1/2), so it gives no value that needs every mode to be real."], "run_times": {"this_calculation": ["Our DFT code, r²SCAN single point, 100 runs: from 13 s (12 atoms, 64 k-points) to 45 s (24 atoms, 32 k-points) on 4 vCPUs (Intel Xeon), summing to 41 min.", "Our DFT code, r²SCAN single point, 30 runs (48 atoms, 16 k-points): 10 to 20 s each on 16 vCPUs, summing to 6.9 min.", "phonopy, phonon spectrum and thermal properties from given force constants (12 atoms): 8 s on 4 vCPUs (Intel Xeon)."]}}], "notes_on_the_results": {"notes": ["There are imaginary modes at 4 of the 10 wavevectors that were calculated. The lowest calculated mode is 36i cm⁻¹ at q = (1, 0, 1/2). It has 69% of its kinetic energy on Ba and 30% on O, and moves the atoms mostly along b. Ba moves furthest. So the crystal would distort at 0 K, unless zero-point motion prevents it. Heat can make such a structure stable, which harmonic phonons can't show.", "The optical frequencies at Γ are without the shift of the longitudinal modes, which takes none above the highest.", "The sums over the modes don't count as values, since they need every mode to be real. With every imaginary mode, which is 0.4% of all, taken as a real one of the same size, the sums over the zone give a mean frequency of 461 cm⁻¹, a zero-point energy of 85.7 meV per atom, and at 298 K an entropy of 20.1 and a heat capacity of 16.8 J/(K·mol of atoms). The lowest gap in the spectrum runs from 465 to 517 cm⁻¹."]}, "run_times": {"this_property": ["Our DFT code, r²SCAN single point, 101 runs: from 12 s (12 atoms, 64 k-points) to 30 s (24 atoms, 32 k-points) on 4 vCPUs (AMD EPYC), summing to 38 min.", "Our DFT code, r²SCAN single point, 41 runs (48 atoms, 16 k-points): 8 to 26 s each on 16 vCPUs, summing to 9.1 min.", "Our DFT code, r²SCAN DFPT permittivity and Born charges with their ground state (12 atoms, 48 k-points, further k-points of its own for the field's response): 11 s on 16 vCPUs (AMD EPYC).", "phonopy, phonon spectrum and thermal properties from given force constants (12 atoms): 7 s on 4 vCPUs (Intel Xeon).", "phonopy, phonon density of states from given force constants (12 atoms): 4 s on 4 vCPUs (Intel Xeon).", "phonopy, phonon dispersion from given force constants (12 atoms): 2 s on 4 vCPUs (Intel Xeon).", "Together these used 5.0 vCPU-hours."]}}